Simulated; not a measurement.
{"formula": "CuInGa2", "space_group": "Cmcm", "property": "relaxed structure and formation energy", "method": {"name": "r²SCAN", "program": "dft", "known_error": "On alloys and other crystals with few anions or none in our tests, it missed measured formation enthalpies by 0.05 eV per atom and volumes by 1.5% on average. Its competing phases and elements may have used any of our builds. Put on one zero, their energies agreed within 0.13 meV per atom in nine of ten, but about one magnetic run in fifty ended in another state."}, "notes": ["The hull is built from a list of measured and predicted phases of these elements, in the same method. Most of those were relaxed by a learned potential and then loosely by DFT, which in a few left the potential's cell as it was.", "In our tests the cohesive energies of 22 transition metals missed by 0.4 eV per atom on average, and a compound carries its elements' errors in proportion.", "The states at the Fermi level are averaged over about 0.1 eV.", "The formation energy is relative to fcc Cu, tetragonal In and α-Ga.", "Our list of phases has no other structure of this formula, so none was compared."], "structure": {"cell": {"a": 3.931, "b": 9.356, "c": 7.629}, "sites": [["Cu", "4c", 0, 0.2253, 0.25], ["In", "4c", 0, 0.9421, 0.25], ["Ga", "8f", 0, 0.3548, 0.5455]], "relaxed_in": "r²SCAN", "before_relaxation": {"source": "a calculated one from the Alexandria database", "space_group": "Cmcm", "cell": {"a": 4.041, "b": 9.846, "c": 7.426}, "sites": [["Cu", "4c", 0, 0.2242, 0.25], ["In", "4c", 0, 0.9441, 0.25], ["Ga", "8f", 0, 0.3551, 0.5503]]}}, "values": {"formation_energy_eV_per_atom": 0.02, "energy_above_hull_meV_per_atom": 95, "cohesive_energy_eV_per_atom": 2.97, "band_gap_eV": 0.0, "states_at_fermi_level_per_eV_per_atom": 0.37, "unenhanced_sommerfeld_coefficient_mJ_per_K2_per_mol_of_atoms": 0.88, "density_g_per_cm3": 7.52, "volume_Å3_per_atom": 17.53, "magnetic_order": "none", "dimensions_of_bonding": 3, "is_polar": false, "nearest_neighbours_Å": {"Cu–Ga": 2.56, "Cu–In": 2.65}, "neighbours": {"Cu": "6 Ga (2 at 2.56 and 4 at 2.62 Å) and 3 In (1 at 2.65 and 2 at 2.82 Å)", "In": "3 Cu (1 at 2.65 and 2 at 2.82 Å) and 10 Ga (4 at 3.10, 4 at 3.15 and 2 at 3.19 Å)", "Ga": "3 Cu (1 at 2.56 and 2 at 2.62 Å), 4 Ga (1 at 2.80, 2 at 2.86 and 1 at 3.12 Å) and 5 In (2 at 3.10, 2 at 3.15 and 1 at 3.19 Å)"}, "shortest_distances_of_other_pairs_Å": {"Cu–Cu": 3.93, "In–In": 3.93}, "lowest_mixture_of_other_formulas": [{"formula": "CuGa2", "space_group": "Fm-3m", "share_of_atoms": 0.75, "formation_energy_eV_per_atom": -0.099, "structure_is_by_analogy": true}, {"formula": "In", "share_of_atoms": 0.25}], "energy_above_that_mixture_meV_per_atom": 95}, "notes_on_the_results": {"notes": ["DFT reaches this structure both by itself and after a learned potential has taken the relaxation's first steps. No distortion of lower symmetry was looked for, except any that an order of spins or orbitals brings, so the crystal may be unstable against one.", "The CuGa₂ in the mixture lies 21 meV per atom below a measured form, which is in space group P4/mmm (COD 1524302).", "No lower state came from starting with parallel or opposed spins."]}, "run_times": {"relaxation_and_ground_state": ["The learned potential PET-MAD, first guess at the structure, which DFT may not use (8 atoms): 10 s on 4 vCPUs (AMD EPYC).", "r²SCAN single point, 8 runs (8 atoms): from 10 s (240 k-points, light settings) to 21 s (240 k-points, spin-polarised, light settings) on 4 vCPUs (AMD EPYC), summing to 1.9 min.", "r²SCAN single point, 4 runs (16 atoms, spin-polarised, light settings): from 8 s (120 k-points) to 12 s (150 k-points) on 16 vCPUs (AMD EPYC), summing to 39 s.", "r²SCAN relaxation, 3 runs (8 atoms): from 9 s (288 k-points, 7 steps) to 16 s (288 k-points, 10 steps) on 16 vCPUs (AMD EPYC), summing to 38 s.", "r²SCAN relaxation (8 atoms, 120 k-points, 5 steps): 13 s on 4 vCPUs (AMD EPYC).", "r²SCAN single point with band energies (8 atoms, 400 k-points, bands at 270 k-points): 12 s on 16 vCPUs (AMD EPYC).", "Together these used 33 vCPU-minutes."]}}